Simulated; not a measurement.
{"formula": "Cd2SeS", "space_group": "I-42d", "property": "vacancy", "of": {"defect": "Se vacancy", "charge": 0}, "method": {"name": "r²SCAN+rVV10 supercell, relaxed in a fixed cell", "program": "dft", "known_error": "In 25 pure metals the vacancy's energy was 0.3 eV from the measured one on average and up to 1.1 eV off, and five vacancies other than O's in compounds with a gap were 0.2 to 1.1 eV too low; no alloy or metallic compound was checked, and of magnetic compounds only two oxides, whose O vacancies were 0.3 and 0.9 eV too high."}, "notes": ["It is in a supercell of 64 atoms that repeats every 12.0 Å.", "In the compound the chemical potential of Se is at most its element's, and wherever it is lower, the vacancy costs less by as much.", "Only the neutral defect was calculated, though in a crystal with a gap a charged one may cost less.", "The remaining notes are on the crystal's structure and ground state.", "The gap in r²SCAN+rVV10 is typically 20 to 30% too narrow, by our tests."], "values": {"formation_energy_with_its_atom_put_in_its_element_eV": 3.01, "the_same_with_no_atom_moved_eV": 3.84, "element_as": "trigonal Se (space group P3_121)", "change_of_net_moment_muB": 0.0}, "structure": {"cell": {"a": 5.976, "c": 11.94}, "sites": [["Cd", "8d", 0.2646, 0.25, 0.125], ["Se", "4a", 0, 0, 0], ["S", "4b", 0, 0, 0.5]], "relaxed_in": "r²SCAN+rVV10", "starting_structure": "a calculated one from the Alexandria database"}, "ground_state": {"method": "r²SCAN+rVV10", "program": "dft", "energy_above_hull_meV_per_atom": 4, "magnetic_order": "none"}, "notes_on_the_results": {"notes": ["Relaxing moves the nearest atoms: 4 Cd by between 0.68 Å inwards and 0.48 Å outwards. The distances that shorten by 0.4 Å or more, to under 3.6 Å, are 3 Cd–Cd from 4.31 to 3.12 Å.", "The crystal's gap in r²SCAN+rVV10 is 1.24 eV, and the vacancy leaves no level deep in it, and no free electrons or holes. Its filled levels lie in the valence band or near it, so any electrons that it frees lie that low, which doesn't rule out a deep donor.", "A learned potential (PET-OMat) gave DFT its first guess. It also pushed the atoms around this vacancy to look for other minima, and the lowest that it reached in that way led DFT to the form that counts. Such a search can miss a still lower one. Also relaxed: the same site from its first guess, 0.07 eV higher (its largest move is Cd's 0.54 Å and its shortest new contact is Cd–Cd at 3.40 Å)."]}, "run_times": {"this_property": ["The learned potential PET-OMat, relaxations of a supercell with a vacancy (63 atoms, 1 defect position): 40 s on 16 vCPUs (AMD EPYC).", "r²SCAN+rVV10 relaxation in a fixed cell, 4 runs (9 k-points): from 43 s (63 atoms, 4 steps) to 86 s (64 atoms, 5 steps) on 16 vCPUs, summing to 4.8 min.", "r²SCAN+rVV10 single point, 9 runs (63 atoms): from 30 s (9 k-points) to 91 s (9 k-points, spin-polarised) on 16 vCPUs (AMD EPYC), summing to 8.8 min.", "r²SCAN+rVV10 single point, 2 runs (8 atoms): 8 s (72 k-points) and 10 s (128 k-points) on 4 vCPUs (AMD EPYC).", "Together these used 3.8 vCPU-hours.", "Its runs, timed or not, include those on the perfect crystal, but not any shared ones behind its element's energy."]}}